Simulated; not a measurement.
{"material": "amorphous Al₂O₃", "defect": "Cd in place of Al", "method": "These results are calculated by density functional theory, in the hybrid HSE06 unless a key names another functional. The film is modelled by 6 periodic cells, with no surface, which were chosen from 8 for a low energy and a wide gap. First the learned potential PET-MAD-S 1.6 quenched them from the melt at about 60 K/ps, with springs to keep hot anions from pairing. r²SCAN then aged each by keeping whichever of over 100 local disturbances lowered it, and r²SCAN+rVV10 relaxed it to zero stress. Plain r²SCAN then relaxed its atoms once more. Each site is a random Al atom of a cell. The film only relaxes about the defect, and isn't melted or annealed with it, so an impurity that was there during growth may be bonded otherwise. Our plane-wave PAW DFT code relaxed each charge at fixed volume and spin, first in r²SCAN (500 eV) from distorted starts and from the neighbouring charges' structures, and then in HSE06 (450 eV) from the best of those, at the k-point (¼, ¼, ¼), with Γ too for the band edges. Spin–orbit coupling and zero-point motion are left out. Charged cells have Kumagai and Oba's correction, and vertical levels that of Gake et al., both in our own code, with the film's dielectric constants from perturbation theory in r²SCAN, at Γ in one to three of its cells.", "known_error": "In our tests, mostly on vacancies, H and main-group guests in oxides and nitrides, a site's thermodynamic level in HSE06 moved by 0.05 eV in VASP at the same structures (root mean square), by 0.2 in a cell four times as large, and by 0.2 with 60% more starts, which moved a mean of six sites by 0.1. Most hardly moved, and a few by 1 eV or more. Those starts moved HSE06's vertical levels by 0.4 eV, and formation energies in both HSE06 and r²SCAN by 0.2, apart from two sites in Si₃N₄. Where we compared them, HSE06's gaps of such cells lay from about 1.5 eV under measured ones (SiO₂ and AlN) to about 1 over (Nb₂O₅), so whether a level near an edge is in a real film's gap isn't settled.", "check_against_measurements": "In HSE06, eleven vertical levels in amorphous oxides were 0.9 eV from measured absorption, photoemission and detrapping energies (root mean square), which misses our bar of 0.6, though an absorption also has the attraction that these leave out. The error in a change was 1.2 eV, against 2.1 for predicting none. HSE06's thermodynamic levels in two silicate glasses failed against redox potentials in melts: under 80% of pairs were in order, and changes were worse than predicting none. A melt compensates each charge and these cells don't, and the errors follow the defect's charge, by about 1 eV for each unit.", "definitions": "A level is the Fermi level at which two relaxed charges are equal in energy, whatever barrier lies between them. A vertical level keeps the atoms of its first charge, and has no attraction between electron and hole. Each method's edges are its own highest filled and lowest empty levels of the same cell with nothing added. They can be tail states, and they and the film's own traps can lie on the miscoordinated atoms that a fast quench leaves. U is the level at which a charge gains an electron less that at which it loses one. It is given only at sites where every carrier is on or beside the defect, and the spin on the Cd changes in both steps with no bond between anions made or broken, so its mean needn't be the difference of the mean levels. A carrier counts as spread if under about half of it lies in a sphere of 15 atoms' volume. So small a cell can't hold a shallow, hydrogen-like state. A state with no unpaired electron is spin-restricted. Each method has its own state of each charge, which is the lowest that it found, except that one with a spread carrier has to be 0.7 eV lower to count, and one with a carrier trapped elsewhere 0.5 eV. Charges that weren't tried can be lower, as the film itself can trap further carriers. A bond is any contact within 0.45 Å of the covalent radii's sum that no third atom bridges at over 80°. Formation energies have the Fermi level at the method's own valence edge, and exchange atoms with hcp Cd and fcc Al. They leave out what the glass itself gained, where undoing the defect shows a gain. If the Cd held all the change, its formal valence would be the charge plus 3. An atom's spin or share is that in its Voronoi cell.", "charges_tried": ["0", "−1"], "site": "4 of 6", "place_angstrom": [5.78, 5.76, 9.36], "bonds_of_the_Al_that_was_there_in_r2scan": "O at 1.77, O at 1.80, O at 1.85, O at 1.87, O at 1.93 Å", "the_host_cells_atoms_by_number_of_bonds_in_r2scan": {"Al": {"4": 21, "5": 19, "6": 4}, "O": {"2": 3, "3": 55, "4": 8}}, "structure_before_relaxing_made_from_the_r2scan_host": {"lattice_angstrom": [[10.424, -0.027, -0.093], [-0.027, 10.313, 0.183], [-0.093, 0.183, 10.787]], "positions_angstrom": {"Al1": [9.85, 7.89, 7.23], "Al2": [8.38, 10.27, 3.46], "Al3": [8.18, 6.14, 5.24], "Al4": [0.93, 5.05, 7.98], "Al5": [5.69, 5.9, 3.45], "Al6": [1.79, 2.8, 6.66], "Al7": [2.08, 7.62, 9.2], "Al8": [0.08, 8.21, 1.06], "Al9": [9.79, 3.28, 1.02], "Al10": [8.71, 2.98, 4.95], "Al11": [10.12, 2.55, 9.22], "Al12": [8.47, 6.77, 2.45], "Al13": [10.08, 0.54, 0.66], "Al14": [3.24, 4.98, 10.33], "Al15": [7.33, 9.26, 1.21], "Al16": [2.07, 2.69, 1.3], "Al17": [3.7, 8.1, 3.71], "Al18": [0.57, 10.31, 8.27], "Al19": [4.55, 8.71, 7.82], "Al20": [1.11, 3.77, 4.0], "Al21": [7.0, 4.53, 1.14], "Al22": [7.27, 2.22, 7.83], "Al23": [0.56, 6.94, 4.16], "Al24": [3.09, 0.66, 7.78], "Al25": [1.94, 8.87, 6.0], "Al26": [5.42, 0.74, 9.89], "Al27": [2.8, 9.81, 0.2], "Al28": [8.32, 0.25, 6.35], "Al29": [4.83, 7.76, 10.85], "Al30": [1.36, 9.85, 2.83], "Al31": [8.49, 5.01, 8.98], "Al32": [4.83, 2.98, 2.82], "Al33": [5.96, 4.3, 5.68], "Al34": [7.58, 2.14, 2.01], "Al35": [8.29, 9.9, 9.42], "Al36": [4.92, 10.07, 2.38], "Al37": [0.58, 5.84, 0.12], "Al38": [6.44, 8.54, 5.09], "Al39": [7.16, 7.53, 7.83], "Al40": [3.32, 6.19, 6.44], "Al41": [2.79, 5.4, 2.52], "Al42": [4.75, 3.17, 8.2], "Al43": [2.83, 1.24, 3.98], "O44": [5.56, 4.17, 3.92], "O45": [1.97, 10.01, 4.57], "O46": [4.52, 1.31, 3.33], "O47": [7.72, 4.46, 5.35], "O48": [6.88, 5.97, 2.14], "O49": [10.33, 3.52, 5.09], "O50": [4.58, 10.24, 8.76], "O51": [5.96, 8.41, 6.79], "O52": [3.22, 9.2, 2.4], "O53": [8.24, 1.85, 3.64], "O54": [3.39, 2.39, 7.51], "O55": [9.81, 0.73, 9.14], "O56": [4.82, 5.53, 5.99], "O57": [9.09, 9.28, 0.43], "O58": [5.7, 8.5, 1.32], "O59": [8.51, 8.28, 8.72], "O60": [3.24, 8.37, 10.4], "O61": [0.69, 3.5, 2.28], "O62": [7.19, 5.14, 10.3], "O63": [3.4, 7.29, 7.88], "O64": [0.7, 7.7, 10.39], "O65": [2.95, 3.34, 10.73], "O66": [8.33, 1.98, 6.3], "O67": [3.35, 9.64, 6.79], "O68": [8.52, 3.22, 8.68], "O69": [0.81, 8.07, 2.81], "O70": [9.85, 5.92, 7.98], "O71": [3.28, 3.71, 2.51], "O72": [7.43, 0.41, 7.87], "O73": [9.67, 6.57, 1.18], "O74": [8.33, 7.39, 6.39], "O75": [7.07, 5.76, 8.03], "O76": [0.75, 3.31, 8.11], "O77": [4.43, 4.73, 8.86], "O78": [4.77, 5.8, 0.14], "O79": [2.07, 4.93, 6.65], "O80": [6.86, 10.19, 10.44], "O81": [9.73, 9.74, 6.96], "O82": [2.08, 0.24, 9.22], "O83": [9.32, 6.28, 3.92], "O84": [8.41, 3.87, 1.92], "O85": [2.13, 5.55, 0.95], "O86": [8.74, 1.76, 0.73], "O87": [8.11, 8.49, 2.66], "O88": [1.13, 9.77, 0.95], "O89": [5.97, 3.09, 6.9], "O90": [7.7, 9.79, 5.05], "O91": [1.84, 5.76, 9.33], "O92": [1.09, 8.53, 7.98], "O93": [2.3, 2.68, 4.87], "O94": [6.9, 0.36, 2.12], "O95": [0.58, 2.12, 0.19], "O96": [2.08, 1.26, 2.37], "O97": [9.89, 4.59, 10.34], "O98": [0.5, 7.74, 5.73], "O99": [5.18, 9.02, 3.98], "O100": [2.96, 7.53, 5.2], "O101": [1.43, 1.04, 6.93], "O102": [5.89, 2.27, 9.2], "O103": [5.72, 7.63, 9.23], "O104": [1.58, 5.5, 3.81], "O105": [10.02, 0.15, 2.51], "O106": [4.37, 0.39, 0.47], "O107": [6.69, 6.85, 4.54], "O108": [6.06, 3.04, 1.57], "O109": [4.11, 6.49, 2.99], "Cd110": [5.78, 5.76, 9.36]}}, "gap_in_hse06_ev": 5.44, "gap_in_r2scan_ev": 4.34, "levels": [{"charges": "0/−1", "above_valence_edge_in_hse06_ev": 1.19, "below_conduction_edge_in_hse06_ev": 4.24, "above_valence_edge_in_r2scan_ev": 0.41, "notes_on_hse06": ["Here a carrier lies mainly on the film's atoms beyond the defect's first neighbours at charge 0, in a trap that the film has anyway or that the defect made."]}], "states_in_hse06": [{"charge": "0", "unpaired_electrons": 1, "carriers": "some trapped elsewhere in the film", "lowest_of_the_charges_tried_at_fermi_levels": "below 1.19 eV", "formation_energy_in_r2scan_ev": 7.37, "bonds_of_the_added_Cd": "O at 2.09, O at 2.17, O at 2.24, O at 2.29, O at 2.46, O at 2.54 Å", "atoms_with_most_spin": [{"atom": "O65", "spin": 0.77, "from_the_added_atom_angstrom": 4.1, "bonds": "Al at 1.78, Al at 1.83 Å"}, {"atom": "O71", "spin": 0.19, "from_the_added_atom_angstrom": 5.4, "bonds": "Al at 1.77, Al at 1.79, Al at 1.98 Å"}], "other_minima": [{"uncorrected_energy_over_this_in_hse06_ev": 0.3, "unpaired_electrons": 1}], "unpaired_electrons_tried_in_either_method": [1], "starts": {"HSE06": 4, "r²SCAN": 9}, "largest_force_ev_per_angstrom": 0.021, "relaxed_positions_of_atoms_that_moved_over_0.15_angstrom": {"Al3": [8.1, 6.13, 5.42], "Al16": [1.9, 2.64, 1.47], "Al21": [6.92, 4.63, 0.92], "Al31": [8.5, 5.06, 8.83], "Al42": [4.71, 3.03, 8.16], "O44": [5.42, 4.21, 3.94], "O54": [3.43, 2.27, 7.32], "O56": [4.82, 5.44, 6.28], "O62": [7.28, 5.24, 10.11], "O65": [3.08, 3.35, 11.12], "O74": [8.35, 7.62, 6.27], "O75": [7.35, 5.83, 7.6], "O77": [3.93, 4.31, 8.98], "O84": [8.32, 3.93, 1.77], "O103": [5.75, 7.84, 9.13], "Cd110": [5.51, 5.65, 8.72]}}, {"charge": "−1", "unpaired_electrons": 0, "lowest_of_the_charges_tried_at_fermi_levels": "above 1.19 eV", "formation_energy_in_r2scan_ev": 7.78, "correction_included_in_hse06_ev": 0.01, "bonds_of_the_added_Cd": "O at 2.04, O at 2.17, O at 2.21, O at 2.27, O at 2.51 Å", "unpaired_electrons_tried_in_either_method": [0], "starts": {"HSE06": 1, "r²SCAN": 7}, "largest_force_ev_per_angstrom": 0.032, "relaxed_positions_of_atoms_that_moved_over_0.15_angstrom": {"Al2": [8.3, 10.38, 3.4], "Al3": [8.07, 6.12, 5.49], "Al16": [1.92, 2.69, 1.4], "Al21": [6.75, 4.7, 0.83], "Al29": [4.93, 7.62, 10.77], "Al31": [8.55, 5.06, 8.84], "Al34": [7.46, 2.26, 1.88], "Al39": [7.23, 7.66, 7.78], "Al42": [4.71, 3.02, 8.2], "O53": [8.14, 1.95, 3.51], "O54": [3.44, 2.25, 7.38], "O56": [4.82, 5.44, 6.22], "O61": [0.54, 3.51, 2.29], "O62": [7.27, 5.28, 10.05], "O65": [2.93, 3.28, 10.96], "O71": [3.1, 3.72, 2.68], "O74": [8.36, 7.67, 6.25], "O75": [7.42, 5.84, 7.52], "O77": [4.0, 4.39, 8.89], "O78": [4.83, 5.66, 0.25], "O83": [9.2, 6.29, 4.05], "O84": [8.2, 3.94, 1.64], "O103": [5.76, 7.81, 9.12], "O108": [5.91, 3.13, 1.48], "Cd110": [5.56, 5.67, 8.61]}}]}